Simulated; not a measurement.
{"series": "The residual resistivity of conductors with B between the sites, about 6 for each 100 of all the crystal's sites", "what_changes": "the host", "about": "These values are gathered from the members' own records, and the series may have further members that aren't given here. A pair of members is compared in the methods that have both. The methods disagree on it if two put it in opposite orders, each by more than any stated margin, and it's otherwise too close to tell if one is within that margin. Signs are counted likewise. A percentage is null where the mean size is within the margin. Agreement between methods doesn't show that they're right.", "quantities": [{"quantity": "the residual resistivity, in µΩ·cm", "methods_and_checks": [{"for": ["Al (fcc), with 5.8 for each 100 of all its sites", "Al3Sc (L12), with 5.8 for each 100 of all its sites", "Co (hcp), with 6.2 for each 100 of all its sites", "CuAl2 (θ phase), with 6.2 for each 100 of all its sites", "Ir (fcc), with 5.8 for each 100 of all its sites", "Mo (bcc), with 6.0 for each 100 of all its sites", "Rh (fcc), with 5.8 for each 100 of all its sites", "Ru (hcp), with 6.2 for each 100 of all its sites", "RuAl (CsCl type), with 6.1 for each 100 of all its sites", "Ta (bcc), with 6.0 for each 100 of all its sites", "Ti (hcp), with 6.2 for each 100 of all its sites", "W (bcc), with 6.0 for each 100 of all its sites"], "about": "The Kubo–Greenwood formula on plane-wave DFT in VASP, with our own extrapolation from an added scattering rate η to none, in three random supercells of about 200 sites, with their atoms at rest after relaxations by a learned potential and then PBEsol. That potential alone chose the place between the sites. The cells' scatter leaves a value unsure by several per cent or more, in all the methods alike, so close members' order is unsure. We didn't calculate whether a crystal would hold so much disorder. We compared about 680 of our results with about 3 defects for each 100 sites, in PBEsol, with the dilute limit by another method and program, which they needn't match exactly. In hosts with ample carriers, about 530 defects with no spin gave a median of 0.99 times that limit, with four fifths between 0.78 and 1.22 times, and all between 0.3 and 2.5. Another 70 weak scatterers, whose limit is under 5 µΩ·cm, gave 0.8 to 2.3 times, and 34 that were run with spin 0.2 to 1.9. In semimetals and other hosts with few carriers, 46 gave 0.1 to 3.3 times. That leaves out the cases that we call unresolved and ten whose guests lay in another place, and no larger amount was compared. The functionals share these errors, so their spread is no bound on them. This method narrowly passed its lab check on crystals. r²SCAN (or PBEsol, for three with moments) was off by a factor of 1.32 on average, where our limit for passing is 1.35, against the measured residual resistivities of 21 crystals with 2 to 26% of vacancies or solutes. It gave 0.6 to 1.3 times the measured value, but 3.5 times for one nitride whose perfect crystal is unstable. It put in the right order all ten pairs that differ only in amount, and whose measured values differ by over 20%. None had interstitials or exchanged atoms, and none was of NiAl, TiN, Ru, Mo, Rh or Ir."}, {"for": ["CuAl2 (θ phase), with 6.2 for each 100 of all its sites (begun at the place that a DFT search chose)"], "about": "The Kubo–Greenwood formula on plane-wave DFT in VASP, with our own extrapolation from an added scattering rate η to none, in three random supercells of about 200 sites, with their atoms at rest after relaxations by a learned potential and then PBEsol. The cells' scatter leaves a value unsure by several per cent or more, in all the methods alike, so close members' order is unsure. We didn't calculate whether a crystal would hold so much disorder. We compared about 680 of our results with about 3 defects for each 100 sites, in PBEsol, with the dilute limit by another method and program, which they needn't match exactly. In hosts with ample carriers, about 530 defects with no spin gave a median of 0.99 times that limit, with four fifths between 0.78 and 1.22 times, and all between 0.3 and 2.5. Another 70 weak scatterers, whose limit is under 5 µΩ·cm, gave 0.8 to 2.3 times, and 34 that were run with spin 0.2 to 1.9. In semimetals and other hosts with few carriers, 46 gave 0.1 to 3.3 times. That leaves out the cases that we call unresolved and ten whose guests lay in another place, and no larger amount was compared. The functionals share these errors, so their spread is no bound on them. This method narrowly passed its lab check on crystals. r²SCAN (or PBEsol, for three with moments) was off by a factor of 1.32 on average, where our limit for passing is 1.35, against the measured residual resistivities of 21 crystals with 2 to 26% of vacancies or solutes. It gave 0.6 to 1.3 times the measured value, but 3.5 times for one nitride whose perfect crystal is unstable. It put in the right order all ten pairs that differ only in amount, and whose measured values differ by over 20%. None had interstitials or exchanged atoms, and none was of NiAl, TiN, Ru, Mo, Rh or Ir."}], "members": [{"member": "Al (fcc), with 5.8 for each 100 of all its sites", "r²SCAN": 15.7, "PBEsol": 14.1, "LDA": 13.8}, {"member": "Al3Sc (L12), with 5.8 for each 100 of all its sites", "r²SCAN": 49.3, "PBEsol": 48.5, "LDA": 48.5}, {"member": "Co (hcp), with 6.2 for each 100 of all its sites", "note": "Its moments began parallel, and its electrons' spins never flip. Unaligned moments or spin–orbit coupling could raise the value. r²SCAN tends to overestimate metals' moments. The methods differ by over 30%. In the relaxation up to 8 of a cell's atoms on sites moved by over 0.6 Å, so many of its defects may have changed their form, and the name says only how they began. A relaxation stopped early, with forces of up to 0.17 eV/Å and pressures of up to 0.0 GPa.", "PBEsol": 25.2, "r²SCAN": 34.7, "LDA": 23.8}, {"member": "CuAl2 (θ phase), with 6.2 for each 100 of all its sites", "r²SCAN": 34.5, "PBEsol": 32.3, "LDA": 32.0}, {"member": "CuAl2 (θ phase), with 6.2 for each 100 of all its sites (begun at the place that a DFT search chose)", "note": "A cell changed its shape by 4%, which a film's surroundings might not allow.", "r²SCAN": 40.8, "PBEsol": 38.1, "LDA": 37.8}, {"member": "Ir (fcc), with 5.8 for each 100 of all its sites", "note": "Spin–orbit coupling, which these values lack, raised the resistivity of a lone defect of their sort by 18% in our other runs.", "r²SCAN": 10.6, "PBEsol": 10.6, "LDA": 10.5}, {"member": "Mo (bcc), with 6.0 for each 100 of all its sites", "r²SCAN": 32.3, "PBEsol": 30.9, "LDA": 30.5}, {"member": "Rh (fcc), with 5.8 for each 100 of all its sites", "r²SCAN": 8.2, "PBEsol": 8.5, "LDA": 8.6}, {"member": "Ru (hcp), with 6.2 for each 100 of all its sites", "r²SCAN": 17.9, "PBEsol": 17.9, "LDA": 17.8}, {"member": "RuAl (CsCl type), with 6.1 for each 100 of all its sites", "r²SCAN": 19.1, "PBEsol": 18.8, "LDA": 18.8}, {"member": "Ta (bcc), with 6.0 for each 100 of all its sites", "r²SCAN": 34.5, "PBEsol": 32.7, "LDA": 32.3}, {"member": "Ti (hcp), with 6.2 for each 100 of all its sites", "r²SCAN": 155.0, "PBEsol": 141.0, "LDA": 138.0}, {"member": "W (bcc), with 6.0 for each 100 of all its sites", "note": "Spin–orbit coupling, which these values lack, raised the resistivity of a lone defect of their sort by 17% in our other runs.", "r²SCAN": 39.0, "PBEsol": 37.2, "LDA": 35.3}], "agreement": {"margin": 2.0, "all methods": {"on_each_member's_sign": {"agree": 13, "disagree": 0}, "on_each_pair's_order": {"agree": 69, "disagree": 1, "too_close_to_tell": 8}}, "PBEsol against r²SCAN": {"on_each_member's_sign": {"agree": 13, "disagree": 0}, "on_each_pair's_order": {"agree": 70, "disagree": 1, "too_close_to_tell": 7}, "mean_difference": -2.75, "mean_absolute_difference_as_percent_of_the_mean_size": 7.4, "mean_absolute_difference_in_changes_between_members_as_percent_of_their_mean_size": 12.0}, "LDA against r²SCAN": {"on_each_member's_sign": {"agree": 13, "disagree": 0}, "on_each_pair's_order": {"agree": 69, "disagree": 1, "too_close_to_tell": 8}, "mean_difference": -3.38, "mean_absolute_difference_as_percent_of_the_mean_size": 9.1, "mean_absolute_difference_in_changes_between_members_as_percent_of_their_mean_size": 14.5}}}]}